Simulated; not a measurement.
{"defect": "N in place of O", "place": "1.3 Å from the electrode's outer plane at interface 2", "stack": "orthorhombic Hf₀.₅Zr₀.₅O₂ between W(001) electrodes with 6.0 more O per nm²", "series": ["N in place of O, in a stack of orthorhombic Hf₀.₅Zr₀.₅O₂ between W(001) electrodes with 6.0 more O per nm², by its depth", "Impurities in place of O at interface 2, in a stack of orthorhombic Hf₀.₅Zr₀.₅O₂ between W(001) electrodes with 6.0 more O per nm², by the element", "N in place of O at the interface, for orthorhombic Hf₀.₅Zr₀.₅O₂ between electrodes, by the electrode"], "model": "The clean cell has 274 atoms and an area of 133 Å², with sides of 11.4 and 11.7 Å. It repeats the electrode and the oxide with no vacuum, so it's a shorted capacitor with two interfaces, whose outer planes of metal are 18.6 Å apart. The electrode is 6 atomic planes of bcc W(001). It's strained by +3.0% and −1.2% in the plane, to fit the oxide, which has r²SCAN's lattice. The oxide has 8 O atoms beyond its formula for each interface. Its interior is polarised across the layers, from interface 2 towards interface 1, and its planes of Hf and Zr alternate. From interface 1 to 2, its planes of 10 cations have 18, 20, 20, 20, 20, 20 and 18 O atoms before, between and after them. The learned potential PET-MAD annealed its faces from 2200 K, with springs that kept the electrode whole and the layers from mixing. r²SCAN took the lowest of 3 such stacks, tried 14 local disturbances on it (none of the last round lowered it by over 0.06 eV), and relaxed its atoms and period. It is one model, and a real interface has many structures. ", "method": "Plane-wave PAW DFT, with waves that fade out about a cutoff of 510 eV and end at 561, a shifted 2×2×1 k-mesh and 0.2 eV of Gaussian smearing, extrapolated to none. The meta-GGA r²SCAN relaxed all the atoms. The screened hybrid HSE06, the meta-GGA LAK and the GGA PBEsol are single points on its structures. Each functional's last run had a search for lower electronic states, and a free spin unless a note says otherwise. A hybrid gives the oxide the widest gap of these, and is the least suited to the metal. The learned potential PET-MAD relaxed 14 starts at this site. r²SCAN relaxed 3 of the resulting forms. Before r²SCAN's lowest form was chosen, another learned potential relaxed 64 distortions of the best so far, and r²SCAN relaxed 3 of the new forms that it gave. The lattice is the clean stack's. Every formation energy includes r²SCAN's step to a 4×4×1 mesh, which is +0.01 eV. The oxide's band edges are its bulk's in the same functional, lined up by the potential at its inner atoms. The cell is neutral, so any charge on the defect comes from the electrodes, whose Fermi level sets it. Every value is for this cell's 7.5 × 10¹³ defects per cm², with no correction to a lone defect. Inside the oxide that density favours smaller charges, lowers a positive defect's levels and raises a negative one's. No value has vibrations or temperature.", "known_errors": "Against 10 measured barriers for electrons, in stacks with stoichiometric interfaces, HSE06 was 1.34 eV off on average (42% of their size), mostly too low. That failed our check, as it did no better between like cases than predicting no change. Against 8 measured barriers for electrons, in stacks with oxidised interfaces, HSE06 was 0.80 eV off on average (25% of their size), mostly too low. That failed our check, as it did no better between like cases than predicting no change. A defect's shift of the barrier had the measured sign in 9 of 9 cases in HSE06, as a median over sites, though 7 of those medians were under 0.1 eV. No formation energy or size of a shift was checked. Where this model's barriers differ from a real gate's, a defect inside the oxide can take another charge there, and its energy differs by about its charge times that. In r²SCAN, doubling the cell's area (at one k-point) lowered the formation energies of charged defects inside the oxide by 0.07 to 0.21 eV in HfO₂ (four cases, averaging 3.5% of their mean size) and by 0.4 to 0.5 eV in SiO₂ (three, 23%). It moved two in amorphous Al₂O₃ by −0.1 and +0.7 eV, the second of which had rebuilt the small cell's glass, and two at an interface by up to 0.06 eV. A harder search, from other random starts, agreed within 0.02 eV in 22 of 23 sampled cases, and lowered one O vacancy in a glass by 1.4 eV (23%). Both used only PET-MAD. Further starts from another learned potential lowered 5 of 50 cases by over 0.1 eV, by a median of 0.4 eV (19%) and up to 4.8, and the method says whether this case had those. No search annealed, so a lower form can still be missed, above all in a glass.", "conventions": "A formation energy exchanges atoms with N₂ molecules and O₂ molecules. Edges and peaks count from the Fermi level, and the near atoms' places from the defect, with z rising through the oxide from interface 1 to 2. The barrier runs from the Fermi level to the oxide's conduction edge. The bands' shift fades towards a far electrode because the two are shorted. The barrier's shift follows that of the bands back to the nearer interface, and a positive one raises the electrode's effective work function. A peak is one in the density of Kohn–Sham states on the oxide's atoms near the defect, between −5 and +2.8 eV, and isn't a charge transition level. An orbital of both spins that lay wholly on those atoms would count as two states.", "the_site_in_the_clean_stack_in_r²SCAN": [{"atom": "O250", "bonds_angstrom": ["Hf 2.09", "W 2.09", "W 2.14"], "bader_charge": -1.29}], "formation_energy_eV": {"HSE06": 2.85, "LAK": 2.95, "r²SCAN": 2.85, "PBEsol": 2.67}, "electron_barrier_of_the_clean_interface_eV": {"HSE06": 2.1, "LAK": 1.74, "r²SCAN": 1.69, "PBEsol": 1.4}, "shift_of_that_barrier_eV": {"HSE06": 0.05, "LAK": 0.05, "r²SCAN": 0.05, "PBEsol": 0.04}, "agreement_of_the_functionals": {"formation_energy": "the same sign in all, with a spread of 0.28 eV, or 10% of its mean size", "shift_of_the_barrier": "the same sign in all, with a spread of 0.01 eV"}, "relaxed_structure": {"r²SCAN": {"bonds_angstrom": {"N275": {"W6": 1.94, "W5": 2.07, "Hf240": 2.14}}, "largest_move_of_a_host_atom_angstrom": {"within 5 Å": 0.11, "beyond": 0.03}, "near_atoms_angstrom": {"N275": [0.0, 0.0, 0.0], "W6": [-1.19, 0.77, 1.33], "W5": [1.27, -0.87, 1.39], "Hf240": [1.21, -0.56, -1.67], "O273": [2.15, -1.68, -0.15], "O270": [-2.46, 1.59, 0.03], "O225": [-0.61, -0.84, -2.78], "O222": [0.87, 1.38, -2.73], "O271": [3.11, 0.85, -0.33], "W17": [0.94, 1.35, 2.91], "W21": [-0.95, -1.44, 2.91], "O255": [1.59, 3.0, -0.23], "Hf246": [-2.32, -1.75, -1.81], "O258": [-3.28, -1.16, -0.2], "Hf239": [0.1, 3.11, -1.71], "O237": [-1.56, 2.08, -2.43], "O272": [-1.49, -3.29, -0.47]}}}, "other_minima_without_the_electronic_search": {"r²SCAN": [{"eV_higher": 0.13, "bonded_to": "two W and one Hf"}, {"eV_higher": 0.25, "bonded_to": "four W"}, {"eV_higher": 0.68, "bonded_to": "two W and one Hf"}]}, "electrons": {"HSE06": {"oxide_edges_nearest_the_defect_in_the_clean_stack_eV": {"valence": -3.46, "conduction": 2.1}, "those_edges_as_the_layer_of_defects_shifts_them_eV": {"valence": -3.42, "conduction": 2.14}, "peaks_that_it_adds_in_that_gap": "none found", "bader_electrons_gained_by_the_electrode": -0.21, "bader_charges": {"N275": -1.52, "W6": 1.07, "W5": 0.93, "Hf240": 2.72}, "their_changes_from_the_clean_stack": {"W6": 0.15, "W5": 0.07, "Hf240": -0.04}, "spin_on_the_near_atoms_muB": 0.0, "shift_of_the_oxide's_bands_eV_by_distance_from_that_interface": {"4 Å": 0.04, "7 Å": 0.04, "10 Å": 0.03, "12 Å": 0.03, "15 Å": 0.02}}, "LAK": {"oxide_edges_nearest_the_defect_in_the_clean_stack_eV": {"valence": -2.84, "conduction": 1.74}, "those_edges_as_the_layer_of_defects_shifts_them_eV": {"valence": -2.81, "conduction": 1.77}, "peaks_that_it_adds_in_that_gap": "none found", "bader_electrons_gained_by_the_electrode": -0.23, "bader_charges": {"N275": -1.56, "W6": 1.09, "W5": 0.96, "Hf240": 2.72}, "their_changes_from_the_clean_stack": {"W6": 0.17, "W5": 0.09, "Hf240": -0.04}, "spin_on_the_near_atoms_muB": 0.0, "shift_of_the_oxide's_bands_eV_by_distance_from_that_interface": {"4 Å": 0.04, "7 Å": 0.04, "10 Å": 0.03, "12 Å": 0.03, "15 Å": 0.02}}, "r²SCAN": {"oxide_edges_nearest_the_defect_in_the_clean_stack_eV": {"valence": -2.76, "conduction": 1.69}, "those_edges_as_the_layer_of_defects_shifts_them_eV": {"valence": -2.73, "conduction": 1.72}, "peaks_that_it_adds_in_that_gap": [{"eV": -2.0, "state": "filled", "states_on_the_near_atoms": 0.4, "mostly_on": ["N275"]}], "bader_electrons_gained_by_the_electrode": -0.21, "bader_charges": {"N275": -1.5, "W6": 1.05, "W5": 0.91, "Hf240": 2.67}, "their_changes_from_the_clean_stack": {"W6": 0.15, "W5": 0.07, "Hf240": -0.04}, "spin_on_the_near_atoms_muB": 0.0, "shift_of_the_oxide's_bands_eV_by_distance_from_that_interface": {"4 Å": 0.03, "7 Å": 0.04, "10 Å": 0.03, "12 Å": 0.03, "15 Å": 0.02}}, "PBEsol": {"oxide_edges_nearest_the_defect_in_the_clean_stack_eV": {"valence": -2.47, "conduction": 1.4}, "those_edges_as_the_layer_of_defects_shifts_them_eV": {"valence": -2.45, "conduction": 1.43}, "peaks_that_it_adds_in_that_gap": [{"eV": -1.87, "state": "filled", "states_on_the_near_atoms": 0.4, "mostly_on": ["N275"]}], "bader_electrons_gained_by_the_electrode": -0.19, "bader_charges": {"N275": -1.41, "W6": 0.99, "W5": 0.87, "Hf240": 2.56}, "their_changes_from_the_clean_stack": {"W6": 0.13, "W5": 0.06, "Hf240": -0.04}, "spin_on_the_near_atoms_muB": 0.0, "shift_of_the_oxide's_bands_eV_by_distance_from_that_interface": {"4 Å": 0.03, "7 Å": 0.03, "10 Å": 0.03, "12 Å": 0.03, "15 Å": 0.02}}}, "run_times": ["search of the defect's forms with the learned potential PET-MAD (274 atoms): 163 s on 16 vCPUs (Intel Xeon).", "relaxation with r²SCAN, 7 runs (274 atoms): 97 to 433 s each on 32 vCPUs (AMD EPYC, Intel Xeon).", "single point with r²SCAN, 4 runs (274 atoms): 347 to 1,301 s each on 32 vCPUs (AMD EPYC, Intel Xeon).", "relaxations with a learned potential, and not DFT (274 atoms): 15 s on one shared H100.", "single point with HSE06 (274 atoms): 322 s on one H200.", "single point with HSE06 (274 atoms): 362 s on one H100.", "single point with LAK, 2 runs (274 atoms): 2,635 to 4,591 s each on 32 vCPUs (AMD EPYC).", "single point with PBEsol, 2 runs (274 atoms): 509 to 846 s each on 32 vCPUs (AMD EPYC)."]}